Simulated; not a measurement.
{"formula": "LaY2Ni", "space_group": "Cmcm", "property": "relaxed structure and formation energy", "method": {"name": "r²SCAN", "program": "dft", "known_error": "On alloys and other crystals with few anions or none in our tests, it missed measured formation enthalpies by 0.05 eV per atom and volumes by 1.5% on average. Its competing phases and elements may have used any of our builds. Put on one zero, their energies agreed within 0.13 meV per atom in nine of ten, but about one magnetic run in fifty ended in another state."}, "notes": ["A learned potential took the relaxation's first steps, and DFT finished it. No distortion of lower symmetry was looked for, except any that an order of spins or orbitals brings, so the crystal may be unstable against one.", "The hull is built from a list of measured and predicted phases of these elements, in the same method. Most of those were relaxed by a learned potential and then loosely by DFT, which in a few left the potential's cell as it was.", "In our tests the cohesive energies of 22 transition metals missed by 0.4 eV per atom on average, and a compound carries its elements' errors in proportion.", "The states at the Fermi level are averaged over about 0.1 eV.", "The formation energy is relative to double hcp La, hcp Y (ferromagnetic in r²SCAN, unlike the real metal; the moments lower that metal by about 40 meV per Y atom) and ferromagnetic fcc Ni."], "caution": "Some of these results are doubtful; see the notes after them.", "values": {"formation_energy_eV_per_atom": -0.158, "energy_above_hull_meV_per_atom": 38, "cohesive_energy_eV_per_atom": 4.36, "band_gap_eV": 0.0, "states_at_fermi_level_per_eV_per_atom": 0.95, "unenhanced_sommerfeld_coefficient_mJ_per_K2_per_mol_of_atoms": 2.24, "density_g_per_cm3": 5.5, "volume_Å3_per_atom": 28.34, "magnetic_order": "ferromagnetic", "kind_of_order_is_decided_in_this_method": false, "net_moment_μB_per_formula_unit": 0.98, "dimensions_of_bonding": 3, "is_polar": false, "nearest_neighbours_Å": {"Y–Ni": 2.81, "La–Ni": 2.86}, "neighbours": {"La": "2 Ni at 2.86 Å (80° apart), 2 La at 3.68 Å and 10 Y (4 at 3.74, 2 at 3.82 and 4 at 3.83 Å)", "Y": "3 Ni (2 at 2.81 and 1 at 3.49 Å, the nearest two 82° apart), 5 Y (1 at 3.48, 2 at 3.56 and 2 at 3.68 Å) and 5 La (2 at 3.74, 1 at 3.82 and 2 at 3.83 Å)", "Ni": "6 Y (4 at 2.81 and 2 at 3.49 Å) and 2 La at 2.86 Å"}, "shortest_distances_of_other_pairs_Å": {"Ni–Ni": 3.68}, "lowest_mixture_of_other_formulas": [{"formula": "Y3Ni", "space_group": "Pnma", "share_of_atoms": 0.5, "formation_energy_eV_per_atom": -0.206, "structure_is_from": "the Materials Project"}, {"formula": "YNi", "space_group": "Pnma", "share_of_atoms": 0.25, "formation_energy_eV_per_atom": -0.374, "structure_is_from": "the Materials Project"}, {"formula": "La", "share_of_atoms": 0.25}], "energy_above_that_mixture_meV_per_atom": 38}, "structure": {"cell": {"a": 3.682, "b": 12.539, "c": 9.82}, "sites": [["La", "4c", 0, 0.0857, 0.25], ["Y", "8f", 0, 0.3571, 0.0729], ["Ni", "4c", 0, 0.7599, 0.25]], "relaxed_in": "r²SCAN", "before_relaxation": {"source": "a calculated one from the Alexandria database", "space_group": "Cmcm", "cell": {"a": 3.695, "b": 12.311, "c": 9.829}, "sites": [["La", "4c", 0, 0.0865, 0.25], ["Y", "8f", 0, 0.3609, 0.0718], ["Ni", "4c", 0, 0.7634, 0.25]]}}, "notes_on_the_results": {"notes": ["A rougher run with slight opposed spins ended close enough in energy to parallel spins that those may not be the lowest, so the kind of order isn't decided.", "Another structure of this formula, one from Alexandria in space group Pnma, lies 31 meV per atom below the crystal. That structure has a formation energy of −0.190 eV per atom and 28.1 Å³ per atom, and is listed with 16 atoms in its primitive cell. On its own mesh of k-points, that structure's gap is zero in r²SCAN.", "DFT often gives a metal weak moments that the real one lacks, so this one's may not be real."]}, "run_times": {"relaxation_and_ground_state": ["The learned potential PET-OMat, first guess at the structure, which DFT may not use (8 atoms): 8 s on 4 vCPUs (Intel Xeon).", "r²SCAN single point, 10 runs (8 atoms): from 11 s (192 k-points, light settings) to 82 s (192 k-points, spin-polarised, light settings) on 4 vCPUs, summing to 6.4 min.", "r²SCAN single point, 2 runs (8 atoms, spin-polarised): 31 s (432 k-points) and 44 s (192 k-points, light settings) on 16 vCPUs (Intel Xeon).", "r²SCAN relaxation, 2 runs (8 atoms, 160 k-points): 7 s (5 steps) and 41 s (spin-polarised, 7 steps) on 16 vCPUs.", "r²SCAN single point with band energies (8 atoms, 432 k-points, bands at 187 k-points, spin-polarised): 53 s on 16 vCPUs (Intel Xeon).", "Together these used 73 vCPU-minutes."]}}